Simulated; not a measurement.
{"formula": "Ta2NbAu", "space_group": "Cmmm", "property": "Mössbauer parameters", "of": {"nucleus": "197Au"}, "method": {"name": "r²SCAN", "program": "dft", "known_error": "Those of linear gold(I) were 11 to 38% too small, and those of square-planar gold(III) up to 1.9 mm/s off, most of all where the measured one is near zero."}, "notes": ["Spin–orbit coupling is left out, which can move the gradients at and beside Ta and Au. In our tests it moved some heavy elements' by next to nothing, and Bi's in Bi₂Se₃ by over half.", "The line was fitted to shifts from −1.47 to +2.45 mm/s, so one outside that range may be further off."], "values": {"sites": {"Au": {"isomer_shift_mm_per_s": null, "quadrupole_splitting_mm_per_s": -2.76, "Vzz_1e21_V_per_m2": -24.7, "asymmetry": 0.57, "Vzz_axis": "along c"}}}, "structure": {"cell": {"a": 3.479, "b": 4.43, "c": 9.19}, "sites": [["Ta", "4k", 0, 0, 0.252], ["Nb", "2b", 0.5, 0, 0], ["Au", "2c", 0.5, 0, 0.5]], "relaxed_in": "r²SCAN", "starting_structure": "a calculated one from the Alexandria database"}, "ground_state": {"method": "r²SCAN", "program": "dft", "energy_above_hull_meV_per_atom": 70, "magnetic_order": "none"}, "notes_on_the_results": {"notes": ["The parameters are for atoms at rest. Velocities are for the γ ray of 77.3 keV. The splitting has the sign of eQVzz, for the ground level's tabulated quadrupole moment Q of +547 mb (Stone, IAEA, INDC(NDS)-0833, 2021).", "At Au the isomer shift comes out as +3.05 mm/s.", "By Löwdin's projections in the DFT code, Au's d orbitals hold 9.56 electrons, and dxy + dx²−y² − (dxz + dyz)/2 − dz² is +0.06, with z along the axis of Vzz. These counts move charge from anions to cations, so they compare only between sites with like neighbours, and to about 0.03 electron. A positive imbalance makes Vzz more positive, but uneven p orbitals, which aren't counted, often outweigh it.", "The isomer shift is against a source in Pt, from the density at the nucleus by a straight line that is fitted to the measured shifts of 12 sites. It misses those by nearly a fifth of their range, so the shift isn't given as a value."]}, "run_times": {"this_property": ["r²SCAN single point with electric field gradients (4 atoms, 13,872 k-points): 6.0 min on 4 vCPUs (Intel Xeon).", "r²SCAN single point with electric field gradients on a coarser k-mesh as a check (4 atoms, 5,760 k-points): 3.5 min on 4 vCPUs (Intel Xeon).", "r²SCAN single point (4 atoms, 2,888 k-points): 36 s on 4 vCPUs (Intel Xeon).", "Together these used 40 vCPU-minutes."]}}